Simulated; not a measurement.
{"formula": "HfAs2O7", "space_group": "P2_1/c", "property": "point defect", "of": {"defect": "interstitial As"}, "method": {"name": "HSE06 supercell at one k-point, with the atoms held where r²SCAN left them after a search in PBEsol, and corrected for its size", "program": "VASP 6.6.1, with our DFT code for the band gap and the permittivities, and pydefect 0.10.1 for the correction"}, "notes": ["Charges from +3 to −3 were calculated, in a supercell of 80 atoms whose images lie 10.2 Å apart. There, at one mean-value k-point, away from Γ, VASP relaxed 23 defect structures with PBEsol, and then, with r²SCAN, the best at each charge that the defect held. A relaxation stops, often at its first step in the second functional, once it is predicted to gain under 4 meV more in the first or 8 meV in the second, and that gain is counted. One that runs out of steps may have up to 50 meV left. The size correction (after Kumagai and Oba) uses a static permittivity of 8.0 to 8.5 by axis.", "VASP then ran HSE06 on seven of the defect's structures and on the perfect cell, with the atoms held. Those are the states that were stable in r²SCAN or might become so, and the hybrid hasn't tested any other charge. The valence-band top is the perfect cell's highest level, moved by r²SCAN's step from its k-point to the true top, and the gap of 6.2 eV is HSE06's by our DFT code. These values leave out spin–orbit coupling, which hardly changes the ground state's gap.", "The search stops at a charge of +3, though the defect has more electrons to lose. So a level may be missing where the Fermi level is low.", "Each charge's spin was chosen at a k-point that splits degenerate levels, and in PBEsol unless another came close there, so a higher one may be the true one. Only its likeliest places were calculated, so a lower one may have been missed. Only the nearest neighbours are listed, so longer bonds may be left out.", "The remaining notes are on the crystal's structure and ground state.", "The gap in r²SCAN is typically 20 to 30% too narrow, by our tests."], "caution": "Some of these results are doubtful; see the notes after them.", "structure": {"cell": {"a": 5.423, "b": 13.27, "c": 10.186, "beta": 121.48}, "sites": [["Hf", "4e", 0.1314, 0.1531, 0.345], ["As", "4e", 0.2828, 0.6865, 0.5653], ["As", "4e", 0.3901, 0.0204, 0.69], ["O", "4e", 0.0191, 0.6768, 0.3828], ["O", "4e", 0.1395, 0.5282, 0.2186], ["O", "4e", 0.1822, 0.7457, 0.1666], ["O", "4e", 0.2676, 0.1197, 0.5729], ["O", "4e", 0.3294, 0.5623, 0.6314], ["O", "4e", 0.4036, 0.2233, 0.9112], ["O", "4e", 0.4621, 0.0665, 0.3649]], "relaxed_in": "r²SCAN", "starting_structure": "a guess, made by putting other elements into another crystal's structure, and relaxing or resizing it with learned potentials"}, "values": {"host_band_gap_eV": 6.24, "stable_charges": [3, 2, 1, -1, -2, -3], "further_charges_may_be_stable": true, "transition_levels": [{"charges": "+3/+2", "above_valence_band_eV": 2.24, "below_conduction_band_eV": 4.0}, {"charges": "+2/+1", "above_valence_band_eV": 3.34, "below_conduction_band_eV": 2.91}, {"charges": "+1/-1", "above_valence_band_eV": 3.92, "below_conduction_band_eV": 2.33}, {"charges": "-1/-2", "above_valence_band_eV": 4.95, "below_conduction_band_eV": 1.29}, {"charges": "-2/-3", "above_valence_band_eV": 5.79, "below_conduction_band_eV": 0.45}]}, "ground_state": {"method": "r²SCAN", "program": "our DFT code", "energy_above_hull_meV_per_atom": 0, "magnetic_order": "none"}, "notes_on_the_results": {"notes": ["As the Fermi level rises through the gap, the defect's charge goes from +3 to +2, then +1, then −1, then −2, then −3. (+3/+2) lies 2.24 eV above the valence-band top and 4.00 eV below the conduction-band bottom. (+2/+1) lies 3.34 eV above the valence-band top and 2.91 eV below the conduction-band bottom. (+1/−1) lies 3.92 eV above the valence-band top and 2.33 eV below the conduction-band bottom. It takes more than one electron at once, but there the charge 0 lies 0.09 eV higher, so near that a negative U isn't shown. (−1/−2) lies 4.95 eV above the valence-band top and 1.29 eV below the conduction-band bottom. (−2/−3) lies 5.79 eV above the valence-band top and 0.45 eV below the conduction-band bottom.", "Counting from the valence-band top, the study from r²SCAN's energies, in the same gap, has (+3/+2) at 2.08 eV; (+2/+1) at 3.35 eV; (+1/−1) at 3.84 eV; (−1/−2) at 4.81 eV; (−2/−3) at 5.59 eV.", "At a charge of +3, it has 3 O at 1.87 to 1.99 Å. At a charge of +2, with one unpaired electron and 51% of the atoms' spin on one As and one O, it has 3 O at 1.79 to 1.90 Å, and one As atom has moved 1.5 Å away from it. At a charge of +1, it has 3 O at 1.71 to 2.05 Å, and one O atom has moved 1.0 Å off its site. At a charge of −1, it has 1 O at 1.72 Å, and one O atom has moved 1.2 Å away from it. At a charge of −2, with one unpaired electron and 63% of the atoms' spin on one As, it has 1 O at 1.76 Å, and 2 O atoms have moved 1.1 to 1.3 Å away from it.", "In the study in r²SCAN, the last electron at a charge of −3 is bound hardly more deeply, if at all, than one that traps itself in the perfect crystal, which gains 1.25 eV with its self-interaction avoided. So it may belong or pass to the host, and that charge may not be stable. HSE06 often makes so wide a gap too narrow, by a few tenths of an eV or, in the widest, by over 2 eV, so levels may lie further from one edge or both than is given, and one just inside the true gap may be missed."], "on_the_method": {"known_error": "This sort of defect wasn't checked systematically, but donors' levels deeper than 0.1 eV were 0.3 eV from measured ones on average, and anion vacancies' 0.5 eV."}}, "run_times": {"this_property": ["Our DFT code, r²SCAN single point (40 atoms, 24 k-points): 13 s on 16 vCPUs (AMD EPYC).", "Our DFT code, HSE06 single point (40 atoms, 12 k-points): 2.5 min on 32 vCPUs (AMD EPYC).", "Our DFT code, r²SCAN single point with band energies (40 atoms, 40 k-points, bands at 4 k-points): 18 s on 16 vCPUs (AMD EPYC).", "Our DFT code, r²SCAN DFPT Γ-point phonons, permittivity and Born charges with their ground state (40 atoms, 24 k-points, further k-points of its own for the field's response): 3.9 min on 16 vCPUs (AMD EPYC).", "pydefect, finite-size charge corrections, 33 runs: 2 to 3 s each on 4 vCPUs, summing to 79 s.", "Its runs, timed or not, include those on the perfect crystal, and the semilocal search for the defect's structures."]}}